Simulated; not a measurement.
{"formula": "MgMnCr4Se8", "space_group": "F-43m", "property": "relaxed structure and formation energy", "method": {"name": "r²SCAN", "program": "dft", "known_error": "On compounds other than oxides and halides in our tests, it missed measured formation enthalpies by 0.06 eV per atom and volumes by 1.6% on average. Its competing phases and elements may have used any of our builds. Put on one zero, their energies agreed within 0.13 meV per atom in nine of ten, but about one magnetic run in fifty ended in another state."}, "notes": ["A learned potential took the relaxation's first steps, and DFT finished it. No distortion of lower symmetry was looked for, except any that an order of spins or orbitals brings, so the crystal may be unstable against one.", "The hull is built from a list of measured and predicted phases of these elements, in the same method. Most of those were relaxed by a learned potential and then loosely by DFT, which in a few left the potential's cell as it was.", "In our tests the cohesive energies of 22 transition metals missed by 0.4 eV per atom on average, and a compound carries its elements' errors in proportion.", "A label such as Se1 counts that element's sites, in the structure's order.", "Our list of phases has no other structure of this formula, so none was compared.", "r²SCAN can choose the wrong magnetic order, or give one to a crystal that really has none."], "caution": "Some of these results are doubtful; see the notes after them.", "values": {"formation_energy_eV_per_atom": -0.967, "energy_above_hull_meV_per_atom": 0, "cohesive_energy_eV_per_atom": 3.76, "band_gap_eV": 0.85, "gap_is_direct": false, "least_direct_gap_eV": 1.23, "density_g_per_cm3": 5.0, "volume_Å3_per_atom": 21.8, "magnetic_order": "ferromagnetic", "kind_of_order_is_decided_in_this_method": true, "net_moment_μB_per_formula_unit": 17.0, "dimensions_of_bonding": 3, "is_polar": false, "nearest_neighbours_Å": {"Mn–Se": 2.52, "Mg–Se": 2.54, "Cr–Se": 2.55}, "neighbours": {"Mg": "4 Se at 2.54 Å [MgSe₄ tetrahedron]", "Mn": "4 Se at 2.52 Å [MnSe₄ tetrahedron]", "Cr": "6 Se (3 at 2.55 and 3 at 2.56 Å) [CrSe₆ octahedron, angles 84 to 96°]", "Se1": "1 Mn at 2.52 Å and 3 Cr at 2.56 Å", "Se2": "1 Mg at 2.54 Å and 3 Cr at 2.55 Å"}, "shortest_distances_of_other_pairs_Å": {"Cr–Cr": 3.77}, "lowest_mixture_of_other_formulas": [{"formula": "MgCr2Se4", "space_group": "Fd-3m", "share_of_atoms": 0.5, "formation_energy_eV_per_atom": -1.033, "structure_is_from": "the Materials Project"}, {"formula": "MnCr2Se4", "space_group": "Fd-3m", "share_of_atoms": 0.5, "formation_energy_eV_per_atom": -0.9, "structure_is_by_analogy": true}], "energy_above_that_mixture_meV_per_atom": 0}, "structure": {"cell": {"a": 10.688}, "sites": [["Mg", "4a", 0, 0, 0], ["Mn", "4c", 0.25, 0.25, 0.25], ["Cr", "16e", 0.6253, 0.6253, 0.6253], ["Se", "16e", 0.3859, 0.3859, 0.3859], ["Se", "16e", 0.8628, 0.8628, 0.8628]], "relaxed_in": "r²SCAN", "before_relaxation": {"source": "a guess, made by putting other elements into another crystal's structure, and relaxing or resizing it with learned potentials", "space_group": "F-43m", "cell": {"a": 10.712}, "sites": [["Mg", "4a", 0, 0, 0], ["Mn", "4c", 0.25, 0.25, 0.25], ["Cr", "16e", 0.6253, 0.6253, 0.6253], ["Se", "16e", 0.386, 0.386, 0.386], ["Se", "16e", 0.8628, 0.8628, 0.8628]]}}, "notes_on_the_results": {"notes": ["Through its 4 Se, Mg shares corners with 12 Cr. Through its 4 Se, Mn shares corners with 12 Cr. Through its 6 Se, Cr shares edges with 6 Cr, and corners with 3 Mg and 3 Mn.", "The formation energy is relative to hcp Mg, antiferromagnetic δ-Mn (lower in r²SCAN than its usual form), antiferromagnetic bcc Cr and trigonal Se.", "The relaxed crystal is itself among the listed phases, one built by analogy with a form of CdMnCr₄Se₈.", "The gap depends on the magnetic order: on the k-points of the final runs in r²SCAN, an order with opposed spins at +14.4 meV per Mn or Cr atom has a gap about 0.4 eV wider than the given order's.", "The band gap is indirect, from Γ to X. Both edges of the gap belong to the majority spin. The least direct gap within one spin lies at a point near k = (0.76, 0, 0). Here k is in the reciprocal axes of the conventional cell.", "Without a U, the gap in r²SCAN of a compound with moments on an open d shell can be several times too narrow."]}, "run_times": {"relaxation_and_ground_state": ["The learned potential PET-OMat, first guess at the structure, which DFT may not use (14 atoms): 12 s on 4 vCPUs (Intel Xeon).", "r²SCAN single point, 9 runs (spin-polarised): from 12 s (14 atoms, 3×3×3 k-mesh, light settings) to 41 s (28 atoms, 32 k-points, light settings) on 4 vCPUs (AMD EPYC), summing to 3.6 min.", "r²SCAN single point, 6 runs (28 atoms, spin-polarised): from 12 s to 47 s (both of those: 32 k-points, light settings) on 16 vCPUs, summing to 2.4 min.", "r²SCAN relaxation (14 atoms, 3×3×3 k-mesh, spin-polarised, 5 steps): 25 s on 4 vCPUs (AMD EPYC).", "r²SCAN relaxation (28 atoms, 25 k-points, spin-polarised, 4 steps): 21 s on 16 vCPUs (AMD EPYC).", "r²SCAN single point with band energies (14 atoms, 128 k-points, bands at 32 k-points, spin-polarised): 21 s on 16 vCPUs (AMD EPYC).", "r²SCAN single point with band energies, 2 runs (14 atoms, 128 k-points, spin-polarised): 39 s (bands at 6 k-points) and 50 s (bands at 12 k-points) on 4 vCPUs (AMD EPYC).", "Together these used 73 vCPU-minutes."]}}